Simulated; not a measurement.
{"formula": "Hf3Pd5", "space_group": "P4/mmm", "property": "Bader charges", "method": {"name": "r²SCAN, with Bader's analysis of the density", "program": "our DFT code", "known_error": "In our tests on over 100 crystals, our DFT code's and VASP's mean charges of an element differed by 0.01 e in the median, and by about 0.3 e at most, in perchlorates, where our DFT code's match a calculation with all the electrons."}, "notes": ["Sites are numbered by element in the order of the structure's list, and are given only where an element's atoms differ by 0.05 e or more.", "A Bader charge is not an oxidation state: in a salt it's usually smaller, and in an alloy it also counts how the atoms share the space.", "Our own script averages the atoms' charges, and gives any maximum of the density on a bond between two like atoms of a non-metal or metalloid to those atoms.", "Electrons between the atoms, as in an electride, count as an atom's unless the density has a maximum there.", "The values leave out spin–orbit coupling."], "structure": {"cell": {"a": 3.425, "c": 11.71}, "sites": [["Hf", "1a", 0, 0, 0], ["Hf", "2h", 0.5, 0.5, 0.3603], ["Pd", "1b", 0, 0, 0.5], ["Pd", "2g", 0, 0, 0.2528], ["Pd", "2h", 0.5, 0.5, 0.1204]], "relaxed_in": "r²SCAN", "starting_structure": "a calculated one, made by putting other elements into a structure from the Materials Project or the Crystallography Open Database and relaxing it with the learned potential PET-OMat"}, "values": {"mean_charges_e": {"Hf": 1.75, "Pd": -1.05}, "charges_of_unlike_sites_e": {"Pd1": -1.41, "Pd2": -0.98, "Pd3": -0.93}, "mean_basin_volumes_Å3": {"Hf": 13.2, "Pd": 19.5}}, "ground_state": {"method": "r²SCAN", "program": "our DFT code", "energy_above_hull_meV_per_atom": 0, "magnetic_order": "none"}, "run_times": {"this_property": ["Our DFT code, r²SCAN single point with Bader charges (8 atoms, 600 k-points): 26 s on 4 vCPUs (AMD EPYC)."]}}